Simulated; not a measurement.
{"material": "amorphous Hf₅₈Al₄₂ oxynitride with 35% N", "nominal_atomic_percent": {"Al": 16.64, "Hf": 22.98, "N": 21.13, "O": 39.24}, "how_its_cells_were_made": "The learned potential PET-MAD-S 1.6 cooled 6 melts of about 100 atoms (starting temperature 4000 to 4400 K) at 89 to 97 K/ps, with its pressure corrected to DFT's, to 45% of their starting temperature, and then to 300 K in a few ps. VASP, in r²SCAN+rVV10 without spin, then relaxed each glass's atoms and volume at 0 K. Springs kept the hot anions from pairing. So fast a quench leaves more disorder than a real glass has, and the composition may really crystallise or unmix.", "cell": "Number 6 of 6. One cell's values scatter about the glass's.", "atoms_in_the_cell": {"Al": 17, "Hf": 23, "N": 21, "O": 40}, "structure": {"method": "A learned potential's quench, last relaxed in r²SCAN+rVV10 by our DFT code.", "cubic_cell_side_angstrom": 10.734, "positions_angstrom": {"Al": [[8.0, 3.42, 2.07], [3.0, 5.81, 3.43], [10.69, 4.72, 3.66], [5.52, 3.49, 4.27], [1.13, 5.98, 1.19], [0.5, 10.28, 5.27], [9.73, 1.74, 8.52], [6.56, 6.05, 2.3], [5.82, 0.42, 2.76], [4.14, 6.62, 0.4], [4.33, 5.8, 5.96], [3.29, 5.08, 8.23], [8.06, 5.79, 8.21], [4.3, 8.88, 2.23], [5.03, 3.65, 1.83], [1.95, 7.48, 9.42], [1.98, 0.54, 0.77]], "Hf": [[9.93, 9.85, 10.2], [9.57, 7.99, 7.34], [9.78, 2.41, 5.66], [8.96, 7.5, 2.55], [7.13, 8.09, 10.41], [0.08, 3.09, 0.87], [6.68, 2.81, 7.18], [6.7, 9.05, 4.87], [6.93, 1.53, 10.72], [4.78, 8.46, 7.52], [0.36, 4.52, 8.82], [7.66, 5.55, 4.9], [3.23, 8.51, 4.81], [3.73, 2.29, 9.24], [7.42, 10.31, 7.91], [2.28, 3.02, 3.36], [4.49, 9.88, 10.38], [1.82, 10.28, 8.05], [6.0, 4.65, 9.83], [4.31, 0.54, 5.73], [1.97, 2.77, 6.59], [9.09, 0.03, 2.73], [1.14, 8.95, 2.27]], "N": [[5.95, 9.35, 9.07], [0.65, 3.37, 4.73], [2.26, 3.48, 8.69], [6.81, 6.44, 9.34], [5.13, 8.14, 0.76], [1.66, 9.53, 4.09], [6.87, 4.38, 3.12], [1.49, 5.1, 2.75], [1.83, 2.19, 1.56], [5.74, 0.21, 0.9], [0.48, 4.82, 0.07], [7.12, 7.21, 3.68], [5.91, 10.19, 6.5], [8.62, 8.76, 8.92], [7.33, 10.48, 3.54], [4.71, 9.85, 3.79], [10.66, 2.98, 7.37], [3.25, 9.55, 6.57], [0.3, 10.48, 1.17], [4.02, 4.25, 3.33], [2.83, 0.47, 9.83]], "O": [[8.06, 6.55, 6.6], [0.07, 7.29, 1.66], [5.17, 7.68, 5.6], [1.15, 0.76, 6.42], [5.48, 2.17, 2.85], [7.63, 4.11, 8.39], [10.01, 0.67, 4.48], [8.58, 9.14, 1.04], [8.46, 0.59, 9.73], [0.07, 0.37, 8.82], [2.95, 6.48, 5.03], [4.07, 5.46, 9.84], [3.2, 4.41, 6.46], [3.02, 1.89, 4.8], [5.24, 5.43, 1.24], [9.69, 3.81, 2.42], [2.95, 9.81, 1.42], [7.24, 3.59, 0.45], [0.34, 9.1, 6.63], [6.22, 1.49, 8.76], [4.28, 6.47, 7.56], [9.8, 6.09, 8.33], [2.37, 7.01, 0.38], [3.28, 8.58, 9.04], [9.95, 9.02, 3.37], [8.41, 1.44, 7.24], [5.66, 2.2, 5.54], [0.7, 8.7, 9.28], [5.79, 4.84, 5.56], [9.96, 2.8, 9.88], [9.53, 5.99, 4.0], [7.78, 6.6, 1.16], [8.39, 1.69, 1.66], [1.74, 6.07, 8.43], [3.49, 1.44, 7.37], [4.84, 2.95, 0.17], [8.29, 9.17, 6.27], [3.32, 7.48, 2.77], [8.2, 3.61, 5.6], [5.08, 3.71, 8.24]]}}, "density": {"method": "The volume that VASP's r²SCAN+rVV10 gave after the learned potential's quench.", "known_error": "It was 4% from the measured density (root mean square) in 45 oxide glasses and dense films.", "g_per_cm3": 7.38}, "thermal_conductivity": {"method": "Calculated by the harmonic theory of Allen and Feldman, in r²SCAN+rVV10 without spin, by our plane-wave PAW DFT code. That relaxed the cell's atoms again at its volume, to 0.003 eV/Å, and found its force constants by perturbation theory, at 500 eV and Γ. They were interpolated to 4×4×4 wavevectors, with the long-ranged forces of the Born charges. A mode's diffusivity sums its couplings to the others by the heat flux, and we gave that sum's delta function a Gaussian's standard deviation of 1.3 meV, which is four spacings of the lower half of the modes. The modes have Bose–Einstein statistics, and the structure is frozen at every temperature. Anharmonicity, the long free paths of sound waves, any electrons' heat and a film's interfaces are left out.", "known_error": "It usually reads low, and it failed its check on films. For about 55 bulk oxide glasses at room temperature, it gave a median 0.8 of the measured value, and 0.65 to 1.1 for eight in ten. About a quarter of those were measured as diffusivities, which we multiplied by our own heat capacities. For 19 oxide and nitride films the median was 0.8 too, but that range was 0.5 to 1.6, and it predicted the changes between one laboratory's films no better than assuming none. In–Zn and In–Ga–Zn oxides read 0.45 to 0.75, and no oxide of Hf or Zr could be checked. Other temperatures are nearly unchecked, and the cold values can be much lower still, as Si₃N₄'s was at 100 K.", "at_300_k_w_per_m_k": 0.817, "along_x_y_and_z_at_300_k_w_per_m_k": [0.759, 0.853, 0.839], "by_temperature_w_per_m_k": {"100 K": 0.367, "150 K": 0.522, "200 K": 0.647, "250 K": 0.744, "300 K": 0.817, "400 K": 0.913, "500 K": 0.969, "600 K": 1.0}}, "dielectric_response": {"method": "Perturbation theory in r²SCAN+rVV10 by our DFT code, on a shifted 2×2×2 mesh, with the ions' part from the harmonic modes at Γ. One soft mode can dominate that part in a cell.", "known_error": "These weren't themselves checked against measurements. In 356 oxide cells both constants were a median 2% above those of a method in VASP, whose static constant erred by about 25% against measured oxides. That one was 1.6 to 1.8 times too high for five of nine films with much La or Zr, and only 0.4 to 0.6 of the four highest measured constants, those of Nb₂O₅, SrTa₂O₆, LaLuO₃ and a bismuth borate.", "electronic_dielectric_constant": 4.54, "static_dielectric_constant": 17.5, "mean_born_charges_e": {"Al": 2.9, "Hf": 4.66, "N": -2.9, "O": -2.39}}, "run_times": ["r²SCAN+rVV10 relaxation, perturbation theory with a field and Allen–Feldman sums in our DFT code (101 atoms): 823 s on 16 vCPUs (AMD EPYC)."]}